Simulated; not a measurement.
{"formula": "La2TiRh3As4", "space_group": "P-4m2", "property": "orbital make-up of the electronic states", "method": {"name": "r²SCAN, with Löwdin's projections of the states", "program": "our DFT code", "known_error": "In our tests on 61 crystals, our DFT code and VASP agreed within 0.05 eV on a centre and 1 point on a share nine times in ten, but another choice of orbitals often changes a share by 10 to 60% of itself, and typically moves a centre by 0.1 eV, or by 0.3 for an early metal's d and 0.7 for a metal's p."}, "notes": ["Our DFT code projects the states on free atoms' orbitals, made orthogonal by Löwdin's method, and our own script averages over energy, so counts and shares are approximate.", "A shell's centre is the mean energy of the middle 80% of its filled states, over all its element's atoms, and its marks are the means around their 10% and 90% points. Its count includes its share of the bonds, so a formally empty shell has one too.", "Energies are from the Fermi level, and states are counted down to −12 eV, or −17 for La 5d, Ti 3d, As 4s and As 4p. A shell may have gaps between its marks, so its centre is a mean and needn't be a level. Weight in a distant band can pull a mark far out, and the centre too.", "Densities of states are of both spins, and are converged to about 5%, except beside narrow peaks and in dips. Those at the Fermi level are averaged over about 0.1 eV, so beside a steep edge they take in its tail.", "The rest of the states lies in shells that aren't named, such as most elements' outer s, or in no orbital, as between the atoms. Most metals' empty p shells aren't projected on, so their neighbours' counts and shares take in part of that weight.", "The d shell of La is wide enough to take in part of the neighbours' states, so its weight in the filled states and at the Fermi level can be too high.", "The f shell of La is empty in the free atom, so its count is mixed in from other states, and its weight in the filled states and at the Fermi level depends much on the projection."], "values": {"filled_shells": {"La 5d": {"electrons_per_atom": 2.2, "centre_eV": -2.8, "lower_mark_eV": null, "upper_mark_eV": -0.5}, "La 4f": {"electrons_per_atom": 0.2, "centre_eV": -1.83, "lower_mark_eV": -5.1, "upper_mark_eV": -0.3}, "Ti 3d": {"electrons_per_atom": 2.9, "centre_eV": -1.85, "lower_mark_eV": -5.2, "upper_mark_eV": -0.3}, "Rh 4d": {"electrons_per_atom": 8.3, "centre_eV": -2.79, "lower_mark_eV": -5.1, "upper_mark_eV": -1.0}, "As 4s": {"electrons_per_atom": 1.5, "centre_eV": -11.75, "lower_mark_eV": -12.8, "upper_mark_eV": -7.9}, "As 4p": {"electrons_per_atom": 3.5, "centre_eV": -4.02, "lower_mark_eV": -6.0, "upper_mark_eV": -1.2}}, "states_at_the_fermi_level_per_eV_per_atom": 0.28, "mean_states_per_eV_per_atom_in_ranges_from_the_fermi_level": {"−1.5 to 0 eV": 0.65, "−0.3 to 0 eV": 0.4, "0 to 0.3 eV": 0.44, "0 to 1.5 eV": 0.54}, "shares_at_the_fermi_level_percent": {"Rh 4d": 34, "Ti 3d": 22, "As 4p": 17, "La 5d": 16, "As 4s": 4, "La 4f": 3, "the rest": 4}, "states_at_the_fermi_level_per_eV_per_atom_of_its_element": {"La 5d": 0.23, "La 4f": 0.043, "Ti 3d": 0.61, "Rh 4d": 0.32, "As 4s": 0.03, "As 4p": 0.12}}, "structure": {"cell": {"a": 4.328, "c": 10.211}, "sites": [["La", "2g", 0, 0.5, 0.2663], ["Ti", "1a", 0, 0, 0], ["Rh", "1b", 0.5, 0.5, 0], ["Rh", "2g", 0, 0.5, 0.6123], ["As", "1c", 0.5, 0.5, 0.5], ["As", "1d", 0, 0, 0.5], ["As", "2g", 0, 0.5, 0.8612]], "relaxed_in": "r²SCAN", "starting_structure": "a calculated one from the Alexandria database"}, "ground_state": {"method": "r²SCAN", "program": "our DFT code", "energy_above_hull_meV_per_atom": 104, "magnetic_order": "none"}, "notes_on_the_results": {"notes": ["Part of La 5d lies far down, among the s bands, which pull its lower mark down to −8.8 eV, so that isn't given as a value.", "Within 1.5 eV of the Fermi level the density of states, per eV and atom and averaged over about 0.1 eV, is highest (1.03) at +0.80 eV. It stays above half of that from +0.58 to +1.03 eV. Within 1.5 eV of the Fermi level it is lowest (0.22) at +1.15 eV."]}, "run_times": {"this_property": ["Our DFT code, r²SCAN single point with density of states (10 atoms, 256 k-points, 1,575-point k-mesh for the density of states): 36 s on 16 vCPUs (AMD EPYC)."]}}